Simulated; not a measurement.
{"formula": "HfZr3C4", "space_group": "Pm-3m", "property": "phonon-limited electrical resistivity", "method": {"name": "Harmonic phonons and their coupling to the electrons by linear response in r²SCAN, without spin–orbit coupling, and then the Boltzmann equation, whose result our own script scales to the converged plasma energy", "program": "dft", "known_error": "In our tests it gave 0.35 to 1.6 times the measured resistivities of 37 compounds, and typically 0.85 times."}, "notes": ["Hf and Zr are ordered here on sites with like surroundings, over which a real sample may mix them at random. The resistivity is the ordered model's. Scattering by disorder is left out, and can far outweigh the phonons', so the disordered alloy's may be many times higher.", "The mesh of phonons stands for a supercell 14 Å wide. The electrons' smearing of 0.4 eV, with which the phonons were calculated, can hide a weak charge-density wave. For the sums over the Fermi surface, the phonons and their coupling were interpolated onto a much denser mesh.", "The wire is a square one along an edge of the cubic cell, whose walls scatter every electron diffusely. Wires in other directions may differ: in our two tests on cubic metals, they gave up to 7% more in NiAl, and about twice as much in ReO₃.", "In our tests on 20 superconductors, λ in r²SCAN was typically 1.5 times the value inferred from experiment."], "caution": "Some of these results are doubtful; see the notes after them.", "values": {"resistivity_300K_microohm_cm": 18, "resistivity_rise_300K_percent_per_K": 0.51, "resistivity_77K_microohm_cm": 1.0, "resistivity_of_8nm_wire_along_best_of_three_axes_300K_microohm_cm": 47, "current_weighted_mean_free_path_300K_nm": 21, "drude_lifetime_300K_fs": 27, "electronic_thermal_conductivity_by_wiedemann_franz_300K_W_per_m_K": 40, "plasma_energy_eV": 3.1, "root_mean_square_fermi_speed_1e6_m_per_s": 0.64, "states_of_both_spins_at_fermi_level_per_eV_per_atom": 0.12, "electron_phonon_coupling_lambda": 0.18, "transport_electron_phonon_coupling": 0.2, "phonon_energy_below_which_half_of_the_transport_coupling_lies_meV": 55, "phonon_energy_below_which_half_of_the_resistivity_at_77K_lies_meV": 21}, "structure": {"cell": {"a": 4.694}, "sites": [["Hf", "1a", 0, 0, 0], ["Zr", "3c", 0, 0.5, 0.5], ["C", "1b", 0.5, 0.5, 0.5], ["C", "3d", 0.5, 0, 0]], "relaxed_in": "r²SCAN", "starting_structure": "a calculated one from the Alexandria database"}, "ground_state": {"method": "r²SCAN", "program": "dft", "energy_above_hull_meV_per_atom": 4, "magnetic_order": "none"}, "notes_on_the_results": {"notes": ["In μΩ cm, the resistivity is 1207 times the transport coupling, λ_tr, over the square of the plasma energy in eV, times 0.75 for how fully 300 K excites the phonons, and times 0.96 for the rest: the current favours the states that scatter least, and the bands change within kT of the Fermi level. The rise with temperature and the value at 77 K are by Ziman's formula, which at 77 K lay 10 to 80% above the full Boltzmann equation in our tests.", "The mean free path isn't scaled to the converged plasma energy, and its convergence with the mesh for the Fermi surface wasn't checked. With an eighth of the points on the mesh for the Fermi surface, the resistivity comes out within 1%, and the wire's differs by 1%. The full mesh's density of states is within 3% of the converged one. The phonons' own mesh wasn't refined. The phonons were calculated directly at none of the wavevectors that would double the primitive cell, so an instability there could be missed."]}, "run_times": {"this_property": ["r²SCAN single point, 2 runs (8 atoms): 4 s (864 k-points) and 6 s (5×5×5 k-mesh) on 4 vCPUs (AMD EPYC).", "r²SCAN relaxation (8 atoms, 500 k-points, 3 steps): 9 s on 4 vCPUs (Intel Xeon Platinum 8488C).", "r²SCAN DFPT electron–phonon coupling with its ground state, Boltzmann resistivity and Eliashberg equations (8 atoms, 6×6×6 k-mesh, 3×3×3 q-mesh, 18×18×18 fine k- and q-mesh): 6.5 min on 16 vCPUs (AMD EPYC).", "Together these used 1.8 vCPU-hours."]}}